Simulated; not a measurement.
{"material": "Si₀.₅₆₂₅Ge₀.₄₃₇₅/Si₀.₈₇₅Ge₀.₁₂₅ on Si(001)", "family": "junctions of silicon, germanium and tin", "design": {"substrate": "Si", "face": "001", "first": "Si0.5625Ge0.4375", "second": "Si0.875Ge0.125"}, "junction": "Si₀.₅₆₂₅Ge₀.₄₃₇₅/Si₀.₈₇₅Ge₀.₁₂₅ on Si(001)", "substrate": "Si", "face": "001", "method": "VASP. Each layer is strained to the substrate's lattice and relaxed in r²SCAN+rVV10. Its band edges are HSE06's, plus the shift that spin–orbit coupling gives the valence edge in r²SCAN. A superlattice of the two, relaxed in r²SCAN, lines them up. An alloy's conduction edge is the centre of its lowest unfolded valley. Its valence edge comes from the centre of its cell's three top levels, split again by the standard three-band formula, with its parents' calculated splitting under this strain and the cell's own strength of spin–orbit coupling.", "check_against_measurements": {"summary": "Against 19 measured junctions on (001), the barrier for holes missed by 0.10 eV on average, which passed narrowly. Most were measured by only one laboratory each, 17 have pure silicon as one side, and only three differ in tin, by up to 10%. The four barriers for electrons all join silicon to alloys with at most 35% germanium, so those in germanium-rich or tin alloys are unchecked, as are junctions of germanium with its tin alloys, the (110) face and the gaps.", "properties": {"barrier for holes": {"bar": "met", "least_change_taken_as_resolved": "0.2 eV"}, "barrier for electrons": {"bar": "missed, with only four measured junctions against the six needed, though those were 0.05 eV off on average", "least_change_taken_as_resolved": "0.2 eV"}}}, "limits": "The atoms are at rest and the interfaces abrupt. Each layer is taken as coherent and uniform, whether or not it could be grown so. This method's gaps are mostly too small, by up to about 0.3 eV in cubic III–V compounds, 0.5 in cubic II–VI ones and 0.9 in ZnO, so it can close a narrow gap that is really open. Against the centre of the top levels in cells of 256 atoms, in r²SCAN without spin–orbit coupling, an alloy's valence edge was mostly within 0.04 eV, but up to 0.12 too low in alloys of very unlike anions, whose highest, partly localised level lay up to 0.18 above it. The small cell also mixes the valleys, so the conduction edge can lie 0.3 eV above the cell's lowest level, and is then uncertain by about 0.1.", "definition": "A barrier is the step in energy that a carrier meets in passing from the first layer into the second, as the mean of the superlattice's two interfaces. For electrons it is the second layer's conduction edge less the first's, and for holes the first layer's valence edge less the second's.", "barriers_eV": {"HSE06": {"electrons": -0.117, "holes": 0.296}, "HSE06 with spin–orbit coupling": {"electrons": -0.117, "holes": 0.322}}, "alignment_as_calculated": "of type II, with electrons in the second layer and holes in the first, whose edges lie 0.70 eV apart, though its smaller barrier is near enough to zero for the method's error to change the type", "first_layer": {"material": "Si0.5625Ge0.4375", "cell": "one special quasirandom structure of 32 atoms", "unstrained_a_by_Vegards_law_A": 5.527, "mean_strain_in_plane_percent": -1.72, "strain_along_growth_axis_percent": 0.99, "mean_tensile_stress_in_plane_GPa": -2.8, "mean_bond_lengths_A": {"Ge–Ge": 2.419, "Si–Ge": 2.378, "Si–Si": 2.341}, "band_gap_eV": {"HSE06": 0.871, "HSE06 with spin–orbit coupling": 0.816}, "HSE06_valleys_above_conduction_edge_eV": {"Δ": [0.0, 0.0, 0.23], "X": [0.14, 0.14, 0.33], "L": [0.69, 0.68, 0.69, 0.67], "Γ": [1.98]}, "splitting_of_top_two_valence_bands_from_its_parents_under_this_strain_eV": 0.082, "small_cells_own_highest_level_above_the_valence_edge_eV": 0.005, "structure_before_relaxing": {"cell_A": [[7.682, 0.0, 0.0], [0.0, 7.682, 0.0], [0.0, 0.0, 11.236]], "symbols": ["Si", "Si", "Ge", "Si", "Si", "Si", "Ge", "Si", "Ge", "Si", "Si", "Si", "Ge", "Ge", "Si", "Ge", "Si", "Si", "Si", "Si", "Si", "Ge", "Si", "Ge", "Ge", "Ge", "Si", "Ge", "Ge", "Ge", "Si", "Ge"], "positions_A": [[0.0, 0.0, 0.702], [1.92, 0.0, 2.107], [1.92, 1.92, 3.511], [0.0, 1.92, 4.916], [0.0, 0.0, 6.32], [1.92, 0.0, 7.724], [1.92, 1.92, 9.129], [0.0, 1.92, 10.533], [0.0, 3.841, 0.702], [1.92, 3.841, 2.107], [1.92, 5.762, 3.511], [0.0, 5.762, 4.916], [0.0, 3.841, 6.32], [1.92, 3.841, 7.724], [1.92, 5.762, 9.129], [0.0, 5.762, 10.533], [3.841, 0.0, 0.702], [5.762, 0.0, 2.107], [5.762, 1.92, 3.511], [3.841, 1.92, 4.916], [3.841, 0.0, 6.32], [5.762, 0.0, 7.724], [5.762, 1.92, 9.129], [3.841, 1.92, 10.533], [3.841, 3.841, 0.702], [5.762, 3.841, 2.107], [5.762, 5.762, 3.511], [3.841, 5.762, 4.916], [3.841, 3.841, 6.32], [5.762, 3.841, 7.724], [5.762, 5.762, 9.129], [3.841, 5.762, 10.533]]}, "structure_after_relaxing": {"cell_A": [[7.682, 0.0, 0.0], [0.0, 7.682, 0.0], [0.0, 0.0, 11.164]], "symbols": ["Si", "Si", "Ge", "Si", "Si", "Si", "Ge", "Si", "Ge", "Si", "Si", "Si", "Ge", "Ge", "Si", "Ge", "Si", "Si", "Si", "Si", "Si", "Ge", "Si", "Ge", "Ge", "Ge", "Si", "Ge", "Ge", "Ge", "Si", "Ge"], "positions_A": [[-0.007, 0.02, 0.723], [1.913, -0.016, 2.072], [1.921, 1.907, 3.488], [-0.015, 1.884, 4.88], [0.021, -0.007, 6.254], [1.914, -0.018, 7.632], [1.891, 1.875, 9.071], [-0.018, 1.884, 10.483], [0.02, 3.821, 0.695], [1.911, 3.859, 2.122], [1.892, 5.777, 3.461], [0.003, 5.798, 4.853], [-0.008, 3.847, 6.226], [1.913, 3.858, 7.686], [1.92, 5.804, 9.044], [0.003, 5.801, 10.453], [3.847, -0.008, 0.749], [5.768, 0.002, 2.098], [5.763, 1.876, 3.516], [3.857, 1.884, 4.88], [3.821, 0.02, 6.28], [5.769, 0.003, 7.658], [5.789, 1.903, 9.097], [3.859, 1.884, 10.485], [3.82, 3.85, 0.724], [5.769, 3.838, 2.155], [5.789, 5.804, 3.49], [3.838, 5.799, 4.852], [3.85, 3.819, 6.254], [5.771, 3.837, 7.715], [5.762, 5.778, 9.069], [3.838, 5.801, 10.454]]}}, "second_layer": {"material": "Si0.875Ge0.125", "cell": "one special quasirandom structure of 32 atoms", "unstrained_a_by_Vegards_law_A": 5.459, "mean_strain_in_plane_percent": -0.49, "strain_along_growth_axis_percent": 0.29, "mean_tensile_stress_in_plane_GPa": -0.7, "mean_bond_lengths_A": {"Ge–Ge": 2.422, "Si–Ge": 2.383, "Si–Si": 2.35}, "band_gap_eV": {"HSE06": 1.05, "HSE06 with spin–orbit coupling": 1.022}, "HSE06_valleys_above_conduction_edge_eV": {"Δ": [0.0, 0.0, 0.07], "X": [0.08, 0.12, 0.16], "L": [0.98, 0.98, 0.99, 0.98], "Γ": [2.13]}, "splitting_of_top_two_valence_bands_from_its_parents_under_this_strain_eV": 0.032, "small_cells_own_highest_level_above_the_valence_edge_eV": -0.001, "structure_before_relaxing": {"cell_A": [[7.682, 0.0, 0.0], [0.0, 7.682, 0.0], [0.0, 0.0, 10.969]], "symbols": ["Si", "Si", "Si", "Si", "Si", "Si", "Si", "Si", "Si", "Si", "Si", "Si", "Si", "Si", "Si", "Si", "Si", "Si", "Si", "Ge", "Si", "Ge", "Si", "Ge", "Si", "Si", "Si", "Si", "Si", "Si", "Ge", "Si"], "positions_A": [[0.0, 0.0, 0.686], [1.92, 0.0, 2.057], [1.92, 1.92, 3.428], [0.0, 1.92, 4.799], [0.0, 0.0, 6.17], [1.92, 0.0, 7.541], [1.92, 1.92, 8.912], [0.0, 1.92, 10.283], [0.0, 3.841, 0.686], [1.92, 3.841, 2.057], [1.92, 5.762, 3.428], [0.0, 5.762, 4.799], [0.0, 3.841, 6.17], [1.92, 3.841, 7.541], [1.92, 5.762, 8.912], [0.0, 5.762, 10.283], [3.841, 0.0, 0.686], [5.762, 0.0, 2.057], [5.762, 1.92, 3.428], [3.841, 1.92, 4.799], [3.841, 0.0, 6.17], [5.762, 0.0, 7.541], [5.762, 1.92, 8.912], [3.841, 1.92, 10.283], [3.841, 3.841, 0.686], [5.762, 3.841, 2.057], [5.762, 5.762, 3.428], [3.841, 5.762, 4.799], [3.841, 3.841, 6.17], [5.762, 3.841, 7.541], [5.762, 5.762, 8.912], [3.841, 5.762, 10.283]]}, "structure_after_relaxing": {"cell_A": [[7.682, 0.0, 0.0], [0.0, 7.682, 0.0], [0.0, 0.0, 10.95]], "symbols": ["Si", "Si", "Si", "Si", "Si", "Si", "Si", "Si", "Si", "Si", "Si", "Si", "Si", "Si", "Si", "Si", "Si", "Si", "Si", "Ge", "Si", "Ge", "Si", "Ge", "Si", "Si", "Si", "Si", "Si", "Si", "Ge", "Si"], "positions_A": [[0.004, 0.0, 0.683], [1.913, -0.003, 2.058], [1.897, 1.924, 3.397], [0.007, 1.924, 4.779], [0.028, -0.001, 6.129], [1.913, -0.007, 7.528], [1.898, 1.921, 8.876], [0.005, 1.925, 10.267], [0.007, 3.842, 0.688], [1.913, 3.845, 2.058], [1.916, 5.758, 3.423], [0.004, 5.758, 4.786], [0.004, 3.841, 6.149], [1.914, 3.848, 7.529], [1.916, 5.761, 8.902], [0.027, 5.759, 10.289], [3.837, -0.019, 0.709], [5.769, -0.007, 2.053], [5.785, 1.92, 3.401], [3.834, 1.923, 4.78], [3.813, -0.021, 6.154], [5.768, 0.017, 7.506], [5.785, 1.944, 8.895], [3.838, 1.925, 10.269], [3.834, 3.861, 0.714], [5.769, 3.849, 2.053], [5.765, 5.762, 3.428], [3.837, 5.757, 4.787], [3.837, 3.86, 6.175], [5.769, 3.824, 7.508], [5.764, 5.736, 8.924], [3.813, 5.759, 10.292]]}}, "superlattice_before_relaxing": {"cell_A": [[7.682, 0.0, 0.0], [0.0, 7.682, 0.0], [0.0, 0.0, 33.17]], "symbols": ["Si", "Si", "Ge", "Si", "Si", "Si", "Ge", "Si", "Ge", "Si", "Si", "Si", "Ge", "Ge", "Si", "Ge", "Si", "Si", "Si", "Si", "Si", "Ge", "Si", "Ge", "Ge", "Ge", "Si", "Ge", "Ge", "Ge", "Si", "Ge", "Si", "Si", "Ge", "Si", "Ge", "Si", "Si", "Si", "Si", "Si", "Si", "Si", "Ge", "Ge", "Si", "Ge", "Si", "Si", "Si", "Si", "Si", "Si", "Si", "Si", "Si", "Si", "Si", "Si", "Si", "Si", "Si", "Si", "Si", "Si", "Si", "Ge", "Si", "Ge", "Si", "Ge", "Si", "Si", "Si", "Si", "Si", "Si", "Ge", "Si", "Si", "Si", "Si", "Si", "Si", "Si", "Si", "Si", "Si", "Si", "Si", "Ge", "Si", "Si", "Si", "Si"], "positions_A": [[7.675, 0.02, 0.723], [1.913, 7.666, 2.072], [1.921, 1.907, 3.488], [7.667, 1.884, 4.88], [0.021, 7.675, 6.254], [1.914, 7.664, 7.632], [1.891, 1.875, 9.071], [7.664, 1.884, 10.483], [0.02, 3.821, 0.695], [1.911, 3.859, 2.122], [1.892, 5.777, 3.461], [0.003, 5.798, 4.853], [7.674, 3.847, 6.226], [1.913, 3.858, 7.686], [1.92, 5.804, 9.044], [0.003, 5.801, 10.453], [3.847, 7.674, 0.749], [5.768, 0.002, 2.098], [5.763, 1.876, 3.516], [3.857, 1.884, 4.88], [3.821, 0.02, 6.28], [5.769, 0.003, 7.658], [5.789, 1.903, 9.097], [3.859, 1.884, 10.485], [3.82, 3.85, 0.724], [5.769, 3.838, 2.155], [5.789, 5.804, 3.49], [3.838, 5.799, 4.852], [3.85, 3.819, 6.254], [5.771, 3.837, 7.715], [5.762, 5.778, 9.069], [3.838, 5.801, 10.454], [7.675, 0.02, 11.886], [1.913, 7.666, 13.236], [1.921, 1.907, 14.652], [7.667, 1.884, 16.043], [0.02, 3.821, 11.859], [1.911, 3.859, 13.285], [1.892, 5.777, 14.625], [0.003, 5.798, 16.017], [3.847, 7.674, 11.912], [5.768, 0.002, 13.262], [5.763, 1.876, 14.68], [3.857, 1.884, 16.044], [3.82, 3.85, 11.888], [5.769, 3.838, 13.318], [5.789, 5.804, 14.653], [3.838, 5.799, 16.016], [0.004, 0.0, 17.428], [1.913, 7.679, 18.803], [1.897, 1.924, 20.142], [0.007, 1.924, 21.525], [0.028, 7.681, 22.874], [1.913, 7.675, 24.274], [1.898, 1.921, 25.621], [0.005, 1.925, 27.013], [0.007, 3.842, 17.433], [1.913, 3.845, 18.804], [1.916, 5.758, 20.169], [0.004, 5.758, 21.532], [0.004, 3.841, 22.895], [1.914, 3.848, 24.274], [1.916, 5.761, 25.648], [0.027, 5.759, 27.035], [3.837, 7.663, 17.455], [5.769, 7.675, 18.798], [5.785, 1.92, 20.147], [3.834, 1.923, 21.525], [3.813, 7.661, 22.9], [5.768, 0.017, 24.252], [5.785, 1.944, 25.641], [3.838, 1.925, 27.015], [3.834, 3.861, 17.46], [5.769, 3.849, 18.799], [5.765, 5.762, 20.174], [3.837, 5.757, 21.533], [3.837, 3.86, 22.92], [5.769, 3.824, 24.254], [5.764, 5.736, 25.669], [3.813, 5.759, 27.037], [0.004, 0.0, 28.378], [1.913, 7.679, 29.753], [1.897, 1.924, 31.092], [0.007, 1.924, 32.474], [0.007, 3.842, 28.383], [1.913, 3.845, 29.753], [1.916, 5.758, 31.118], [0.004, 5.758, 32.481], [3.837, 7.663, 28.404], [5.769, 7.675, 29.748], [5.785, 1.92, 31.096], [3.834, 1.923, 32.475], [3.834, 3.861, 28.409], [5.769, 3.849, 29.748], [5.765, 5.762, 31.123], [3.837, 5.757, 32.482]]}, "superlattice_after_relaxing": {"cell_A": [[7.682, 0.0, 0.0], [0.0, 7.682, 0.0], [0.0, 0.0, 33.17]], "symbols": ["Si", "Si", "Ge", "Si", "Si", "Si", "Ge", "Si", "Ge", "Si", "Si", "Si", "Ge", "Ge", "Si", "Ge", "Si", "Si", "Si", "Si", "Si", "Ge", "Si", "Ge", "Ge", "Ge", "Si", "Ge", "Ge", "Ge", "Si", "Ge", "Si", "Si", "Ge", "Si", "Ge", "Si", "Si", "Si", "Si", "Si", "Si", "Si", "Ge", "Ge", "Si", "Ge", "Si", "Si", "Si", "Si", "Si", "Si", "Si", "Si", "Si", "Si", "Si", "Si", "Si", "Si", "Si", "Si", "Si", "Si", "Si", "Ge", "Si", "Ge", "Si", "Ge", "Si", "Si", "Si", "Si", "Si", "Si", "Ge", "Si", "Si", "Si", "Si", "Si", "Si", "Si", "Si", "Si", "Si", "Si", "Si", "Ge", "Si", "Si", "Si", "Si"], "positions_A": [[7.677, 0.002, 0.695], [1.913, 7.658, 2.056], [1.921, 1.904, 3.472], [7.667, 1.882, 4.87], [0.02, 7.677, 6.253], [1.913, 7.665, 7.633], [1.889, 1.872, 9.079], [7.664, 1.882, 10.497], [0.017, 3.837, 0.686], [1.911, 3.865, 2.115], [1.891, 5.778, 3.459], [0.002, 5.8, 4.851], [7.673, 3.846, 6.223], [1.913, 3.858, 7.689], [1.92, 5.807, 9.049], [0.004, 5.806, 10.465], [3.846, 7.653, 0.722], [5.769, 0.0, 2.079], [5.762, 1.87, 3.506], [3.857, 1.881, 4.872], [3.821, 0.021, 6.279], [5.769, 0.005, 7.66], [5.789, 1.901, 9.107], [3.858, 1.881, 10.498], [3.823, 3.873, 0.716], [5.769, 3.838, 2.153], [5.79, 5.808, 3.483], [3.838, 5.802, 4.849], [3.851, 3.817, 6.252], [5.771, 3.836, 7.721], [5.762, 5.781, 9.078], [3.837, 5.806, 10.466], [7.674, 0.022, 11.91], [1.912, 7.669, 13.265], [1.92, 1.914, 14.682], [7.66, 1.911, 16.075], [0.022, 3.822, 11.869], [1.91, 3.858, 13.301], [1.892, 5.771, 14.647], [0.004, 5.772, 16.043], [3.847, 7.676, 11.936], [5.768, 0.003, 13.293], [5.762, 1.888, 14.7], [3.863, 1.911, 16.076], [3.816, 3.852, 11.898], [5.769, 3.839, 13.325], [5.789, 5.794, 14.675], [3.837, 5.771, 16.043], [0.001, -0.01, 17.428], [1.914, 7.679, 18.796], [1.892, 1.93, 20.126], [0.01, 1.926, 21.52], [0.031, 7.678, 22.863], [1.914, 7.674, 24.268], [1.897, 1.922, 25.616], [0.006, 1.928, 27.009], [-0.007, 3.851, 17.405], [1.914, 3.843, 18.767], [1.922, 5.751, 20.149], [0.007, 5.754, 21.515], [0.006, 3.843, 22.887], [1.914, 3.848, 24.268], [1.917, 5.759, 25.644], [0.029, 5.755, 27.034], [3.84, 7.699, 17.454], [5.769, 7.675, 18.799], [5.791, 1.922, 20.143], [3.832, 1.925, 21.512], [3.811, 7.662, 22.889], [5.769, 0.016, 24.245], [5.786, 1.946, 25.636], [3.837, 1.928, 27.012], [3.849, 3.823, 17.431], [5.769, 3.847, 18.791], [5.76, 5.759, 20.167], [3.835, 5.754, 21.525], [3.836, 3.859, 22.913], [5.769, 3.824, 24.246], [5.765, 5.732, 25.667], [3.812, 5.755, 27.036], [0.004, 0.001, 28.368], [1.913, 7.68, 29.74], [1.899, 1.906, 31.103], [-0.0, 1.892, 32.472], [0.012, 3.84, 28.391], [1.913, 3.844, 29.776], [1.914, 5.777, 31.126], [-0.004, 5.789, 32.483], [3.838, 7.663, 28.395], [5.769, 7.676, 29.736], [5.783, 1.914, 31.094], [3.841, 1.891, 32.484], [3.83, 3.861, 28.418], [5.769, 3.848, 29.752], [5.768, 5.77, 31.116], [3.845, 5.791, 32.474]]}, "run_times": ["r²SCAN+rVV10 relaxation of a strained layer in VASP, 2 runs (32 atoms): 632 to 798 s each on 16 vCPUs (AMD EPYC, Intel Xeon).", "r²SCAN and HSE06 levels of a strained layer in VASP, 2 runs (32 atoms): 923 to 1,231 s each on 16 vCPUs (AMD EPYC).", "r²SCAN levels of a strained layer, without and with spin–orbit coupling, in VASP, 2 runs (32 atoms): 376 to 1,069 s each on 16 vCPUs (AMD EPYC, Intel Xeon).", "r²SCAN relaxation of the superlattice in VASP (96 atoms): 480 s on 60 vCPUs (AMD EPYC)."]}